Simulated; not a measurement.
{"property": "XPS core-level shifts at a defect", "host": "diamond", "formula": "C", "space_group": "Fd-3m", "defect": "Mg on a site of C next to Sn on a site of C", "symbol": "Mg_C–Sn_C(0)", "charge": 0, "series": ["Core-level shifts of Mg in diamond", "Core-level shifts of Sn in diamond", "Core-level shifts of the host's atoms around a guest on a site of C next to Sn on a site of C in diamond"], "method": "Every value is calculated by DFT, and not measured, in the plane-wave PAW program VASP 6.6.1. The cell has 216 sites, on a lattice from r²SCAN in our DFT code, with one mean-value k-point, a cutoff of 410 eV and the PAW files C, Mg_GW and Sn_d. The start is the lowest state of this charge in an earlier search of many sites, shapes and spins, in r²SCAN and HSE06. Its relaxation is in the meta-GGA r²SCAN, as a closed shell. That state's bonds, charges and core levels are used to choose at most three atoms, within 5.5 Å of the defect. On that structure, r²SCAN, the screened hybrid HSE06 and the GGA PBEsol give each one's binding energy as the difference of two total energies (ΔSCF), without and with a whole core hole. Its electron leaves the cell, the valence electrons relax, and the atoms and the other core electrons are held. The hole has no spin, and there is no spin–orbit coupling. Such an energy holds a constant of the PAW file, so only its shift is given, from a reference in the same supercell. Our own code aligns each cell with the perfect one by its far atoms' core levels, and takes out the potential of a charged defect's images, as Kumagai and Oba's point charges (Phys. Rev. B 89, 195205) in the crystal's calculated static permittivity. The warm-ups start from neutral atoms' density, which in a charged cell draws a harmless warning from VASP's mixer (BRMIX).", "definitions": "A positive shift is to a higher binding energy. It's that between two peaks of one sample, with one Fermi level, in the limit of few defects. A defect that moves the Fermi level also moves all the peaks together, which isn't counted. A charged defect's own potential is counted, with no screening by free carriers or by a nearby defect of the other sign. The initial-state part is from the Kohn–Sham core level in the ground state, and the screening part is the rest, which is negative where the electrons screen the hole better than at the reference. The final state is the one that an SCF with a closed shell reached, and there are no satellites, widths or intensities. Few atoms lie beside a dilute defect, so a shift doesn't show that its peak could be seen. A small v is a vacancy.", "lab_check": "This method missed its lab check, whose mark was a mean miss of 25%. On 36 shifts of a host's atom with one or two known bonds changed, r²SCAN's mean miss was 0.63 eV, or 56% of the measured shifts' mean size (59% in HSE06 and 52% in PBEsol). Of the 34 that were measured at 0.3 eV or more, it gave 33 the right sign and 1 almost no shift, but it gave the smaller shift of Si–H in silicon the wrong sign. All are lines of O, C, Si, Ge or As, so no metal's line was checked, and none was measured at a lone defect in a bulk crystal. They are of the same bond at a surface, at an interface or in a film, where its strain, screening and charge differ. Our shift was too large in 13 of the 14 where our defect was charged (mostly O–H), and too small in 15 of the 22 where it was neutral. On 6 shifts between two forms of a guest, mostly in heavily doped or implanted samples, r²SCAN's mean miss was 2.55 eV (89%), with every sign right. Most of that miss is from two shifts in SiO₂ between forms of opposite charge, which it made about 2.5 times too large.", "known_error": "In our tests in r²SCAN, a cell about twice as large moved 35 shifts at 16 charged defects by a mean 0.02 eV (1.5% of their mean size) and at most 0.08, and 12 shifts at 6 neutral ones by a mean 0.04 eV (6%) and at most 0.15, at a deep defect in silicon. A cutoff of 600 eV with harder PAW files for the light elements moved 20 shifts by a mean 0.01 eV (0.7%). Like atoms' core levels in the perfect cells differ by up to 0.04 eV, and mostly by under 0.01, so a shift of under 0.1 eV means little. Searching 61 defects again, with three times the random moves, found a lower state at 7 of their 183 stable charges (4%).", "notes": ["A list of an atom's neighbours stops at twelve or fourteen, and may skip mere contacts, so more atoms can lie within its range of lengths.", "With one k-point, atoms that should be alike beside a deep defect in silicon can differ in their places and shifts, and the most shifted of them is the one given. This host has shown the same error.", "In our test on one pair of gas molecules, the frozen core of this PAW file for Mg made the Mg 2p shift 13% larger than all-electron ΔSCF's in PySCF."], "lines": [{"line": "Mg 2p", "atom": "Mg1", "which": "the defect's own Mg", "neighbours_in_r²SCAN": "9 C at 1.84 to 2.07 Å and 1 Sn at 2.26 Å", "against": "the line of Mg_C(-2) in the same crystal", "shift_eV": {"r²SCAN": 4.96, "HSE06": 5.07, "PBEsol": 4.78}, "agreement_between_methods": "The three methods agree on the sign. They span 0.29 eV, or 6% of their mean size.", "parts_in_r²SCAN_eV": {"initial_state": 4.88, "screening": 0.08}, "alignment_and_images_included_in_r²SCAN_eV": 1.44, "reference_sites_in_r²SCAN": [{"neighbours": "14 C at 1.83 to 2.56 Å"}]}, {"line": "Sn 3d", "atom": "Sn2", "which": "the defect's own Sn", "neighbours_in_r²SCAN": "6 C at 1.97 to 2.32 Å and 1 Mg at 2.26 Å", "against": "the line of Sn_C(0) in the same crystal", "shift_eV": {"r²SCAN": -0.15, "HSE06": -0.06, "PBEsol": -0.15}, "agreement_between_methods": "The three methods don't settle the sign, as at least one is within 0.1 eV of zero. They span 0.09 eV, or 75% of their mean size.", "parts_in_r²SCAN_eV": {"initial_state": -0.2, "screening": 0.05}, "alignment_and_images_included_in_r²SCAN_eV": 0.01, "reference_sites_in_r²SCAN": [{"neighbours": "4 C at 1.88 Å"}]}, {"line": "C 1s", "atom": "C5", "which": "the C whose bonds the defect changes most, or one of several such, which is on or near a site of its own, 1.8 Å from the nearest part of the defect", "neighbours_in_r²SCAN": "3 C at 1.49 to 1.61 Å, 1 Mg at 1.85 Å and 1 Sn at 2.32 Å", "against": "the line of C in the perfect crystal", "shift_eV": {"r²SCAN": -1.78, "HSE06": -1.8, "PBEsol": -1.71}, "agreement_between_methods": "The three methods agree on the sign. They span 0.09 eV, or 5% of their mean size.", "parts_in_r²SCAN_eV": {"initial_state": -1.55, "screening": -0.23}, "alignment_and_images_included_in_r²SCAN_eV": 0.21, "reference_sites_in_r²SCAN": [{"neighbours": "4 C at 1.54 Å"}]}], "structure_in_r²SCAN": {"shape": "One Mg lies between the sites, with 9 C at 1.84 to 2.07 Å and 1 Sn at 2.26 Å. One Sn lies 0.45 Å from a 4-fold site of C, with 6 C at 1.97 to 2.32 Å and 1 Mg at 2.26 Å. A 4-fold site of C is empty, 1.17 Å from the Mg and 1.09 Å from the Sn. Those two atoms are 2.26 Å apart.", "largest_force_eV_per_Å": 0.03, "triplet_above_the_closed_shell_at_this_structure_and_k_point_eV": 3.7, "nearest_and_most_shifted_atoms": {"columns": "atom, x, y and z (Å from the defect's middle), and initial-state shift (eV; C 1s, Mg 2p and Sn 3d) from its own site in the perfect crystal, or for one of the defect's own atoms from its reference", "rows": ["Mg1 0.660 -0.660 0.660 +4.88", "Sn2 -0.644 0.644 -0.644 -0.20", "C3 -1.143 -0.958 0.958 -1.54", "C4 0.958 1.144 0.957 -1.54", "C5 0.959 -0.960 -1.143 -1.55", "C6 1.837 0.120 1.837 +0.98", "C7 -0.119 -1.836 1.837 +0.98", "C8 1.837 -1.837 -0.121 +0.97", "C9 -1.918 -0.161 -1.918 -1.74", "C10 0.161 1.918 -1.918 -1.75", "C11 -1.919 1.919 0.160 -1.74", "C12 2.710 -0.861 0.860 +0.91", "C13 0.861 -0.861 2.710 +0.92", "C14 0.862 -2.710 0.860 +0.91", "C15 -1.879 0.009 1.819 -0.11", "C16 -0.009 1.879 1.819 -0.11"]}, "references": {"Mg_C(-2)": "One Mg lies on a 4-fold site of C, with 12 C at 1.83 to 2.56 Å.", "Sn_C(0)": "One Sn lies on a 4-fold site of C, with 4 C at 1.88 Å."}, "primitive_cell_Å": ["0.0000 1.7799 -1.7799", "-1.7799 -1.7799 0.0000", "0.0000 1.7799 1.7799"], "supercell_matrix": [[-3, 0, 3], [-3, 0, -3], [-3, -6, -3]], "nearest_image_Å": 10.7}, "run_times": ["r²SCAN relaxation in VASP, with core levels and a triplet's single point, 3 runs (216 atoms): 353 to 443 s each on 16 vCPUs (AMD EPYC).", "r²SCAN relaxation of the perfect cell in VASP, with core levels and Bader charges (216 atoms): 156 s on 16 vCPUs (AMD EPYC).", "r²SCAN single point in VASP, and its Bader charges in critic2 (216 atoms): 141 s on 16 vCPUs (AMD EPYC).", "r²SCAN single points without a core hole and with each, in VASP, from a semilocal warm-up, 4 runs (216 atoms): 201 to 1,201 s each on 16 vCPUs (AMD EPYC, Intel Xeon).", "HSE06 single point without a core hole, in VASP, from a semilocal warm-up, 4 runs (216 atoms): 372 to 408 s each on 16 vCPUs (AMD EPYC).", "HSE06 single point with a core hole, in VASP, from a semilocal warm-up, 6 runs (216 atoms): 319 to 544 s each on 16 vCPUs (AMD EPYC).", "PBEsol single points without a core hole and with each, in VASP, from a semilocal warm-up, 4 runs (216 atoms): 91 to 305 s each on 16 vCPUs (AMD EPYC).", "PBEsol single point without a core hole, in VASP, from a semilocal warm-up (216 atoms): 80 s on 16 vCPUs (AMD EPYC)."]}